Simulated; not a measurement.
{"formula": "Ba2Cu3VS6", "space_group": "C2/c", "property": "lattice thermal conductivity", "of": {"temperature_K": 300}, "method": {"name": "the phonons' Boltzmann equation with three-phonon, four-phonon and isotope scattering, and wave-like tunnelling between branches, on forces from r²SCAN", "program": "The DFT code, phono3py 4.13 and FourPhonon 1.3, with our own scripts for the force constants", "known_error": "In our tests near 300 K, some in PBEsol, crystals that were too anharmonic for this method or had imaginary modes came out at 0.3 to 4 times the measured value."}, "notes": ["The crystal is taken as perfectly ordered, and any mixing of its elements on one kind of site, as in a solid solution, would usually lower the conductivity, and greatly if their masses differ widely.", "An element's sites are numbered in the order in which the structure lists them.", "Wavevectors q are in the reciprocal axes of the conventional cell.", "The remaining notes are on the crystal's structure and ground state.", "r²SCAN puts Cu's and Ag's filled d levels too high, so such a compound's gap is typically 0.6 to 1.1 eV too narrow, and can close."], "caution": "Some of these results are doubtful; see the notes after them.", "values": {"conductivity_W_per_m_K": null}, "structure": {"cell": {"a": 15.148, "b": 8.961, "c": 10.634, "beta": 133.05}, "sites": [["Ba", "8f", 0.1819, 0.0334, 0.0571], ["Cu", "4e", 0, 0.6651, 0.25], ["Cu", "8f", 0.0103, 0.3348, 0.508], ["V", "4e", 0, 0.3609, 0.25], ["S", "8f", 0.1139, 0.5005, 0.9812], ["S", "8f", 0.1214, 0.1871, 0.7399], ["S", "8f", 0.1209, 0.2268, 0.2554]], "relaxed_in": "r²SCAN", "starting_structure": "a calculated one from the Materials Project"}, "ground_state": {"method": "r²SCAN", "program": "dft", "energy_above_hull_meV_per_atom": 23, "magnetic_order": "none"}, "notes_on_the_results": {"notes": ["The conductivity isn't settled, since at 300 K the calculated widths of its phonons are on average 11.2% of their frequencies, and we trust this perturbation theory only up to 8%. The fitted force constants give no imaginary phonon.", "The solution itself came to 0.39 W/(m K), as a mean over directions. That and the figures below may be far off, and count as no values. In our tests, crystals that were too anharmonic mostly came out at 0.4 to 0.9 times their measured conductivities, but CuI at 4 times. The force constants were fitted to the forces in 70 randomly displaced supercells, with Born charges found by perturbation theory with r²SCAN.", "By direction, the solution came to 0.38 W/(m K) along a, 0.41 along b and 0.49 along c, and its principal values are 0.27, 0.41 and 0.49. The lowest lies 1° from the normal to b and c.", "The heat capacity is 1.73 MJ/(m³ K). In displacements as large as classical thermal motion's, the cubic forces are 21% of the harmonic ones. The strongest bonds set that figure, which says little of a loosely held atom. Over all the modes, most of which carry little heat, the phonons' widths are on average 11.2% of their frequencies. Four-phonon collisions make 25% of the scattering of those that carry the heat.", "Half of the heat is carried by phonons below 26 cm⁻¹, and nine tenths below 82, in a spectrum that reaches 498 and whose widest gap runs from 333 to 401. Half is carried by free paths of over 8.0 nm, in modes that hold 0.30% of the heat capacity. Half is carried by phonons that are faster than 1.7 km/s, and half by those that live longer than 4.1 ps. These medians follow whichever modes still carry the heat, so more scattering can raise them.", "By frequency, in steps of 20 cm⁻¹ from zero, the shares of the heat are 27, 49, 7, 6, 3, 1, 1, 1, 0 and 1%, with 4% above 200. By branch, counted from the lowest at each wavevector, the first 6 carry 18, 29, 29, 1, 1 and 1%, and the other 66 together 21%.", "These are the 8 modes with the largest shares of the heat on this mesh of 210 wavevectors, each with its number of equivalent wavevectors, its frequency, speed and lifetime, and their joint share: branch 3 at q = (0, 1/7, 0), ×2, 20 cm⁻¹, 3.7 km/s, 18 ps, 11.5%; branch 3 at q = (1/3, 0, −1/5), ×2, 31 cm⁻¹, 3.9 km/s, 5.0 ps, 6.0%; branch 3 at q = (0, 0, 1/5), ×2, 32 cm⁻¹, 3.5 km/s, 3.9 ps, 4.3%; branch 2 at q = (0, 1/7, 1/5), ×4, 20 cm⁻¹, 1.8 km/s, 8.4 ps, 3.9%; branch 2 at q = (1/3, 1/7, −1/5), ×4, 18 cm⁻¹, 1.8 km/s, 8.6 ps, 3.6%; branch 1 at q = (0, 1/7, 0), ×2, 10 cm⁻¹, 1.8 km/s, 21 ps, 3.4%; branch 2 at q = (0, 1/7, 0), ×2, 11 cm⁻¹, 2.1 km/s, 15 ps, 3.4%; branch 2 at q = (0, 0, 1/5), ×2, 17 cm⁻¹, 1.8 km/s, 9.4 ps, 2.9%. The modes nearest Γ also stand for the longer waves that the mesh misses, so their shares, and those of the lowest frequencies, depend on the mesh. The four-phonon rates are sampled at random, so the lifetime and share of a mode that is scattered mostly that way can be far off.", "It would be 17% higher without four-phonon scattering, the same with one isotope of each element, and the same by relaxation times, which treat every collision as resisting the flow. Tunnelling between modes gives 53% of it, or 0.21 W/(m K), which is left out of the shares of the heat above. Our own correction for the longest sound waves, which phono3py's mesh samples poorly, gives 9% of the conductivity. In grains of 100 nm, whose walls scatter every phonon, it is 0.37 W/(m K), or 95% as much. That includes 0.21 W/(m K) of tunnelling, which was calculated again with the walls' scattering added to the modes' widths. Of the heat in those grains, tunnelling aside, half is carried below 28 cm⁻¹ and nine tenths below 87, and the lowest three branches carry 73%. With tunnelling, the conductivity within such a grain is 0.37 W/(m K) along a, 0.37 along b and 0.47 along c. Tunnelling isn't calculated again for the mean values without four-phonon scattering and with one isotope of each element, but is held at 0.21 W/(m K).", "By the fitted force constants, the lowest optical mode at Γ is 40 cm⁻¹, with 75% of its kinetic energy on Ba and 19% on S (13% on S3); and the lowest mode of the waves that double the cell, at the zone-boundary point q = (1, 0, 0), is 10 cm⁻¹, with 59% of its kinetic energy on S (32% on S3 and 25% on S2) and 34% on Ba. Under 40 cm⁻¹ the fit can be off by tens of cm⁻¹, and can hide a weak instability. A mode can be low because its atoms are heavy, so these shares needn't show which atom is held most loosely.", "At 300 K its phonons are strongly damped. Heat then also shifts their frequencies, which is left out, and can change the value by a third or more.", "In its harmonic spectrum, by frozen waves, a mode at Γ or on the zone's boundary is too soft, beside the calculation's noise, to be sure of its frequency or that it's real."]}, "run_times": {"this_property": ["Drawing of randomly displaced supercells: 3 s on 4 vCPUs (AMD EPYC).", "r²SCAN single point, 74 runs: from 14 s (72 atoms, 4 k-points) to 60 s (120 atoms, 6 k-points) on 16 vCPUs (AMD EPYC), summing to 38 min.", "r²SCAN DFPT permittivity and Born charges with their ground state (24 atoms, 45 k-points, further k-points of its own for the field's response): 69 s on 16 vCPUs (AMD EPYC).", "phono3py and FourPhonon, phonon Boltzmann transport with three-phonon scattering and randomly sampled four-phonon processes, after a fit of force constants to given forces (24 atoms, 210 three-phonon q-points): 6.3 min on 16 vCPUs (AMD EPYC).", "Together these used 12 vCPU-hours."]}}